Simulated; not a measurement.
{"formula": "CoTe2I", "space_group": "P-1", "property": "electric field gradients and quadrupole couplings", "method": {"name": "r²SCAN+rVV10", "program": "dft", "known_error": "In our tests on 74 crystals, 83 quadrupole couplings of various elements lay typically 10% from the measured ones, and within 25% four times in five, though small ones can be far off."}, "notes": ["The gradients are for atoms at rest. Vzz is the tensor's principal value of largest size. A coupling is the size of eQVzz/h, for the isotope's tabulated quadrupole moment Q (Stone, IAEA, INDC(NDS)-0833, 2021). A site's number counts its element's sites in the structure's order.", "Spin–orbit coupling is left out, which can move the gradients at and beside Te and I. In our tests it moved some heavy elements' by next to nothing, and Bi's in Bi₂Se₃ by over half."], "caution": "Some of these results are doubtful; see the notes after them.", "values": {"sites": {"Co": {"Vzz_1e21_V_per_m2": -1.62, "asymmetry": 0.69, "isotope": "59Co", "quadrupole_coupling_size_MHz": 16.5, "highest_NQR_line_MHz": 3.36}, "Te1": {"Vzz_1e21_V_per_m2": 3.71, "asymmetry": 0.37}, "Te2": {"Vzz_1e21_V_per_m2": 37.5, "asymmetry": 0.14}, "I": {"Vzz_1e21_V_per_m2": -42.9, "asymmetry": 0.04, "Vzz_axis": "at 90° to its shortest bond (to Co)", "isotope": "127I", "quadrupole_coupling_size_MHz": 713, "highest_NQR_line_MHz": 214}}}, "structure": {"cell": {"a": 3.843, "b": 6.724, "c": 8.603, "alpha": 80.4, "beta": 84.17, "gamma": 72.86}, "sites": [["Co", "2i", 0.1898, 0.1865, 0.3449], ["Te", "2i", 0.1766, 0.0787, 0.6376], ["Te", "2i", 0.4455, 0.5513, 0.6564], ["I", "2i", 0.2354, 0.2409, 0.039]], "relaxed_in": "r²SCAN+rVV10", "starting_structure": "a calculated one from the Alexandria database"}, "ground_state": {"method": "r²SCAN+rVV10", "program": "dft", "energy_above_hull_meV_per_atom": 52, "magnetic_order": "none"}, "notes_on_the_results": {"notes": ["By Löwdin's projections, I's p orbital along the axis of Vzz holds 1.89 electrons, and the two across it 1.63 each on average. These counts move charge from anions to cations, so they compare only between sites with like neighbours, and to about 0.03 electron. In our tests such counts followed large changes of a gradient, but not always those of about 10%.", "At Co, Te1 and Te2, a coarser mesh of k-points may change the gradient by up to a quarter, or by 0.04 × 10²¹ V/m² where it is small.", "The remaining notes are on the crystal's structure and ground state.", "The crystal's relaxation moved far from the starting structure."]}, "run_times": {"this_property": ["r²SCAN+rVV10 single point with electric field gradients, 2 runs (8 atoms): 67 s (1,020 k-points) and 81 s (2,016 k-points) on 16 vCPUs (Intel Xeon).", "r²SCAN+rVV10 single point (8 atoms, 468 k-points): 47 s on 16 vCPUs (Intel Xeon).", "Together these used 52 vCPU-minutes."]}}